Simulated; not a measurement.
{"formula": "Fe2Sc2O7", "space_group": "Fd-3m", "property": "electric field gradients and quadrupole couplings", "method": {"name": "r²SCAN+U (U = 2.5 eV on Fe)", "program": "dft", "known_error": "In our tests on 74 crystals, none a known magnet or with a U, 83 quadrupole couplings lay typically 10% from the measured ones, but small ones can be far off, and in four salts with nearly degenerate d orbitals Fe's Mössbauer splittings were mostly 1.6 to 3 times too large."}, "notes": ["The gradients are for atoms at rest. Vzz is the tensor's principal value of largest size. A coupling is the size of eQVzz/h, for the isotope's tabulated quadrupole moment Q (Stone, IAEA, INDC(NDS)-0833, 2021). A site's number counts its element's sites in the structure's order.", "The gradients are those of the magnetic state, whose order, uneven filling of the orbitals or slight distortion can give a site a gradient or an asymmetry that the structure's symmetry forbids. Where it makes a site's atoms differ, the largest is given. An NQR line leaves out the hyperfine field of that order, which would split it.", "The remaining notes are on the crystal's structure and ground state.", "r²SCAN+U can choose the wrong magnetic order, or give one to a crystal that really has none."], "caution": "Some of these results are doubtful; see the notes after them.", "values": {"sites": {"Fe": {"Vzz_1e21_V_per_m2": 4.45, "asymmetry": 0.0}, "Sc": {"Vzz_1e21_V_per_m2": -4.57, "asymmetry": 0.0, "Vzz_axis": "along ⟨111⟩ (towards a neighbouring O)", "isotope": "45Sc", "quadrupole_coupling_size_MHz": 24.3, "highest_NQR_line_MHz": 5.21}, "O1": {"Vzz_1e21_V_per_m2": 0.0}, "O2": {"Vzz_1e21_V_per_m2": 8.42, "asymmetry": 0.47, "isotope": "17O", "quadrupole_coupling_size_MHz": 5.21, "highest_NQR_line_MHz": 1.5}}}, "structure": {"origin_choice": 2, "cell": {"a": 9.692}, "sites": [["Fe", "16c", 0, 0, 0], ["Sc", "16d", 0.5, 0.5, 0.5], ["O", "8b", 0.375, 0.375, 0.375], ["O", "48f", 0.3383, 0.125, 0.125]], "relaxed_in": "r²SCAN+U (U = 2.5 eV on Fe)", "starting_structure": "a guess, made by putting other elements into another crystal's structure, and relaxing or resizing it with learned potentials"}, "ground_state": {"method": "r²SCAN+U", "program": "dft", "energy_above_hull_meV_per_atom": 96, "magnetic_order": "ferromagnetic"}, "notes_on_the_results": {"notes": ["Among the atoms of Sc, Vzz lies along 4 different directions.", "At Fe and O2, a coarser mesh of k-points may change the gradient by up to a quarter, or by 0.04 × 10²¹ V/m² where it is small.", "The remaining notes are on the crystal's structure and ground state.", "The Fe ions lie on a symmetry axis and, by a rough count from the net moment, may have their d level partly filled, and no run started from a Jahn–Teller distortion that alternates from ion to ion. So r²SCAN+U could have missed a gap that needs such a distortion, or an order of the orbitals or charges.", "The electrons with a U may settle in several states, and this is the lowest that a search found in this cell.", "The crystal comes out as a metal with its U, which suits insulators: a U favours moments, and an order of charges or orbitals that would open a gap can be missed."]}, "run_times": {"this_property": ["r²SCAN+U single point with electric field gradients, 2 runs (22 atoms, spin-polarised): 16 s (432 k-points) and 29 s (1,024 k-points) on 16 vCPUs (AMD EPYC)."]}}